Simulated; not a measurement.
{"formula": "BaMn3Ti18O38", "space_group": "P-1", "property": "band gap and magnetic moments under pressure", "method": {"name": "r²SCAN+U (U = 1.7 eV on Mn and 1.4 eV on Ti), from cells of slightly less and more volume with the shape and atoms relaxed, at 0 K", "program": "dft", "known_error": "In our tests of r²SCAN on nine mostly stiff crystals without moments, the gap's dE/d ln V was on average 1.0 eV from the measured one and its dE/dP 7 meV per GPa, though a soft crystal's error per GPa can be many times that, and those tests say nothing of a magnet's slopes."}, "notes": ["The remaining notes are on the crystal's structure and ground state.", "The crystal's structure is within 0.1 Å of space group R-3.", "In our tests on oxides, the gap in r²SCAN with a U missed measured ones by 0.5 eV on average, and was about as often too wide as too narrow.", "r²SCAN+U can choose the wrong magnetic order, or give one to a crystal that really has none.", "With a U, an order of the d orbitals can distort a crystal far more than it really does."], "caution": "Some of these results are doubtful; see the notes after them.", "values": {"gap_slope_with_pressure_meV_per_GPa": -14.9, "gap_slope_with_log_volume_eV": 2.62, "least_direct_gap_slope_with_log_volume_eV": null, "log_moment_slope_with_log_volume": 0.18, "hydrostatic_bulk_modulus_GPa": 176}, "structure": {"cell": {"a": 9.206, "b": 9.218, "c": 9.244, "alpha": 68.99, "beta": 69.08, "gamma": 69.11}, "sites": [["Ba", "1a", 0, 0, 0], ["Mn", "1h", 0.5, 0.5, 0.5], ["Mn", "2i", 0.31, 0.3091, 0.3101], ["Ti", "2i", 0.0211, 0.1233, 0.3477], ["Ti", "2i", 0.0866, 0.4711, 0.6367], ["Ti", "2i", 0.1204, 0.3544, 0.021], ["Ti", "2i", 0.1515, 0.7173, 0.3121], ["Ti", "2i", 0.2835, 0.6901, 0.8482], ["Ti", "2i", 0.3105, 0.1514, 0.7155], ["Ti", "2i", 0.3544, 0.0223, 0.1188], ["Ti", "2i", 0.3587, 0.9154, 0.5286], ["Ti", "2i", 0.4689, 0.6366, 0.0875], ["O", "2i", 0.0095, 0.4877, 0.8507], ["O", "2i", 0.0613, 0.7558, 0.8564], ["O", "2i", 0.0743, 0.2438, 0.7061], ["O", "2i", 0.081, 0.6994, 0.539], ["O", "2i", 0.1322, 0.4892, 0.3919], ["O", "2i", 0.1491, 0.9889, 0.5129], ["O", "2i", 0.1549, 0.9373, 0.2378], ["O", "2i", 0.2136, 0.2111, 0.2087], ["O", "2i", 0.2428, 0.1522, 0.9374], ["O", "2i", 0.2455, 0.7039, 0.0749], ["O", "2i", 0.2938, 0.9253, 0.7563], ["O", "2i", 0.2986, 0.4577, 0.9219], ["O", "2i", 0.3055, 0.3753, 0.627], ["O", "2i", 0.3703, 0.6953, 0.6254], ["O", "2i", 0.377, 0.6266, 0.3051], ["O", "2i", 0.3909, 0.132, 0.4911], ["O", "2i", 0.4586, 0.9229, 0.2975], ["O", "2i", 0.485, 0.852, 0.0093], ["O", "2i", 0.4894, 0.3925, 0.1321]], "relaxed_in": "r²SCAN+U (U = 1.7 eV on Mn and 1.4 eV on Ti)", "starting_structure": "a measured one from the Crystallography Open Database"}, "ground_state": {"method": "r²SCAN+U", "program": "dft", "energy_above_hull_meV_per_atom": 0, "band_gap_eV": 0.48, "magnetic_order": "ferrimagnetic", "kind_of_order_is_decided_in_this_method": false}, "notes_on_the_results": {"notes": ["With 2% less and more volume (steps of 0.02 in ln V), and the shape and atoms relaxed, in the same magnetic order, the pressure changes by +3.72 and −3.31 GPa, which is a bulk modulus of 176 GPa. Each 1% of volume changes a by 0.37%, b by 0.37% and c by 0.39%, and the angles too.", "The r²SCAN+U gap changes by −55 meV when squeezed and by +50 meV when stretched, so dE/d ln V is 2.62 eV and dE/dP is −14.9 meV per GPa.", "The least direct gap changes by −58 meV when squeezed and by +41 meV when stretched. Those make no single slope. The squeezed side alone gives a dE/d ln V of 2.90 eV and the stretched side 2.03, and neither counts as a result.", "The integral of the spin density's size, which is 0.32 μB per atom, changes by −0.37% when squeezed and by +0.34% when stretched, so d ln m/d ln V is 0.18. The net moment doesn't change.", "The remaining notes are on the crystal's structure and ground state.", "The crystal's relaxation began in space group R-3 with 60 atoms in the primitive cell, and didn't keep that symmetry.", "The magnetic order is undecided, since the lowest states are too close to rank with confidence."]}, "run_times": {"this_property": ["r²SCAN+U relaxation in a fixed cell, 9 runs (60 atoms, 60 k-points, spin-polarised): from 4.5 min (6 steps) to 9.3 min (8 steps) on 16 vCPUs (AMD EPYC), summing to 62 min.", "r²SCAN+U single point with band energies, 3 runs (60 atoms, 60 k-points, spin-polarised): from 2.4 min to 3.0 min (both of those: bands at 66 k-points) on 16 vCPUs (AMD EPYC), summing to 7.9 min.", "Together these used 19 vCPU-hours."]}}